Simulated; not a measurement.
{"formula": "CeAg2S3", "space_group": "Cmmm", "property": "refractive index and optical absorption", "method": {"name": "r²SCAN by independent particles, moved to HSE06's gap, without excitons, local fields, phonons or spin–orbit coupling", "program": "dft"}, "notes": ["Optical spectrum by independent particles, in the DFT code with r²SCAN, without excitons, local fields, phonons or spin–orbit coupling. Every transition is moved up by 0.61 eV, which makes the least direct gap 0.69 eV, as in HSE06. That is also its band gap.", "Coordinates of k are in the reciprocal axes of the conventional cell.", "The remaining notes are on the crystal's structure and ground state.", "r²SCAN leaves the 4f electron of trivalent Ce at the Fermi level, which can make an insulator a metal. A partly filled 4f shell has several states in r²SCAN, and a calculation can end in one that is up to 0.1 eV per atom above the lowest.", "r²SCAN puts Cu's and Ag's filled d levels too high, so such a compound's gap is typically 0.6 to 1.1 eV too narrow, and can close."], "caution": "Some of these results are doubtful; see the notes after them.", "values": {"refractive_index_at_589_nm": null, "onset_of_direct_absorption_at_1_per_μm_eV": null}, "structure": {"cell": {"a": 5.507, "b": 11.962, "c": 4.19}, "sites": [["Ag", "4i", 0, 0.1357, 0], ["Ce", "2c", 0.5, 0, 0.5], ["S", "2d", 0, 0, 0.5], ["S", "4i", 0, 0.3514, 0]], "relaxed_in": "r²SCAN", "starting_structure": "a calculated one, made by putting other elements into a structure from the Materials Project or the Crystallography Open Database and relaxing it with the learned potential PET-OMat"}, "ground_state": {"method": "r²SCAN", "program": "dft", "energy_above_hull_meV_per_atom": 25, "magnetic_order": "none"}, "notes_on_the_results": {"notes": ["The unshifted direct gap is under 0.15 eV. The dipoles grow as one over that gap, and a shift doesn't shrink them, so the absorption near the edge can be far too high. So none of the figures in these notes is given as a value.", "The transition across r²SCAN's least direct gap, at the zone-boundary point k = (0.5, 0.5, 0.5), is weak: its Kane energy 2|p|²/m is 0.02 eV, as a mean over polarisations (0.00 along a, 0.00 along b and 0.07 along c). No transition at that point up to 3.0 eV higher has a mean Kane energy of 1 eV.", "Averaged over polarisations, absorption reaches 1 per μm (10⁴ cm⁻¹) at 0.72 eV, which is 0.03 eV above the band gap of 0.69 eV, and 10 per μm at 0.81 eV. At 589 nm (2.10 eV) it is 18 per μm.", "Some polarisation reaches 1 per μm at 0.69 eV, and at 0.77 eV all of them do, a spread of 0.08 eV. By axis, it is first reached at 0.74 eV along a, 0.77 eV along b and 0.69 eV along c.", "Up to 8 eV, the mean ε₂, smoothed by 0.1 eV, has peaks of 16 at 1.0 eV, 6.5 at 3.4 eV, 6.9 at 4.3 eV and 7.2 at 7.2 eV.", "With the ions held, the mean permittivity is 13.90 in the static limit, for a long-wave index of 3.73 and a birefringence of 1.236. At 589 nm the mean refractive index is 2.39 (2.07 along a, 2.56 along b and 2.64 along c), with a birefringence of 0.570. That photon's energy lies above the direct gap, so the index there is the real part of a complex one, and can change fast with the wavelength. The mean index rises by 0.1411 from 656 to 486 nm, for an Abbe number of 9.8, which doesn't count, since the crystal absorbs at or near those wavelengths.", "Sunlight (AM1.5G) offers 60.9 mA/cm² above the band gap of 0.69 eV, of which a film 500 nm thick on a mirror, with no reflection at its front, absorbs 59.8. With only the radiative loss of a perfect absorber with that gap, the film's efficiency would be 22.8%.", "The shift exceeds the gap that it corrects, so the strength of the absorption near the edge is uncertain. r²SCAN misplaces the f levels of Ce, so the transitions from or to them are unreliable."], "on_the_method": {"known_error": "Our tests don't cover a spectrum that fails its checks."}}, "run_times": {"this_property": ["HSE06 single point with band energies, 2 runs (6 atoms, 175 k-points, bands at 7 k-points): 99 s to 2.4 min each on 16 vCPUs (Intel Xeon).", "HSE06 single point (6 atoms, 175 k-points): 54 s on 16 vCPUs (Intel Xeon).", "r²SCAN single point with independent-particle optics (6 atoms, 240 k-points, 120-point k-mesh for the optics, 73 bands, k·p interpolation between the k-points): 62 s on 4 vCPUs (Intel Xeon).", "r²SCAN single point with independent-particle optics (6 atoms, 240 k-points, 1 k-point for the optics, 21 empty bands): 25 s on 4 vCPUs (Intel Xeon).", "Together these used 86 vCPU-minutes."]}}